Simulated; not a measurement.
{"material": "amorphous Si₀.₆Al₀.₄O₁.₈ on Si", "family": "amorphous insulators on silicon, germanium and other cubic channels", "design": {"channel": "Si", "host": "Si", "guest": "Al", "share": 0.4, "nitrogen": 0}, "what": "one cell of amorphous Si₀.₆Al₀.₄O₁.₈", "formula": "Al16O72Si24", "method": "Quenched from the melt with the learned potential PET-MAD, which also gave the vibrations, and relaxed with its cell in r²SCAN (our DFT code). The gap with vibrations is from one snapshot, so its difference from the gap at rest is noisy. A gap is at Γ. It passes over one filled level for every 20 anions, and up to as many empty ones that are spread over fewer than ten atoms. The optical permittivity is from r²SCAN in VASP.", "check_against_measurements": {"summary": "This method failed its check, against internal photoemission from one group on 12 channels and photoemission from seven groups on silicon. Between channels, a change in the insulator's conduction edge over the channel's valence edge was 0.68 eV off (root mean square), where 0.5 was allowed and predicting no change gives 0.70. A change of insulator was 0.69 eV off for electrons, against 0.64, and 0.87 for holes, against 0.92. Without silica, both were about twice as far off as predicting no change. Against internal photoemission, the conduction edges of insulators other than silica lay 0.5 eV too low on silicon, on average, and 0.5 eV too high on germanium. Barriers for holes were 0.7 eV too high on average, and Al₂O₃'s and HfO₂'s on silicon 0.9 to 2.3 eV too high. Nine of the alloy channels weren't compared, SiGe among them. The channel's gap, which the barrier for electrons subtracts, is unchecked, as are the density, the permittivity and the bonds.", "properties": {}}, "caveats": ["By our own rule, a cell is partly crystallised if its cations' strongest Bragg peak is over half a perfect crystal's. Glassy ones have 0.15 to 0.4 of it, and some lie between.", "The hybrid's gaps of these glasses can miss those of real films by about 2 eV either way. Silica's is 9.9 eV against a measured 8.9 (Afanas'ev and Stesmans, 2000)."], "quench_ps": 13.8, "partly_crystallised": false, "density_g_cm3": 2.303, "optical_permittivity_zz": 2.223, "gap_ev": {"r2scan": 5.161, "hse06": 6.269, "dielectric_dependent_pbe0": 9.076, "dielectric_dependent_pbe0_with_vibrations": 8.695}, "cations": {"Al": {"anions_around": 4.312, "median_bond_angstrom": 1.779}, "Si": {"anions_around": 4.0, "median_bond_angstrom": 1.62}}, "largest_force_left_ev_angstrom": 0.055, "structure_from_learned_potential": {"lattice_angstrom": [[11.763, 0.0, 0.0], [0.0, 11.763, 0.0], [0.0, 0.0, 11.763]], "sites_fractional": [["Si", 0.7951, 0.7563, 0.2103], ["Al", 0.8097, 0.4915, 0.139], ["O", 0.8175, 0.8247, 0.0894], ["Si", 0.6033, 0.9431, 0.7117], ["O", 0.068, 0.4116, 0.3944], ["O", 0.6942, 0.6782, 0.6373], ["Si", 0.1356, 0.3408, 0.4969], ["Si", 0.6585, 0.9832, 0.479], ["Si", 0.1717, 0.2028, 0.9015], ["O", 0.3564, 0.4825, 0.7137], ["Si", 0.0832, 0.5689, 0.1263], ["O", 0.8206, 0.1697, 0.2721], ["O", 0.3713, 0.8994, 0.9223], ["O", 0.7654, 0.2821, 0.6458], ["O", 0.4458, 0.2627, 0.0354], ["O", 0.0764, 0.6996, 0.1664], ["O", 0.6309, 0.2871, 0.2295], ["O", 0.1686, 0.0717, 0.5357], ["O", 0.4646, 0.7563, 0.3311], ["Si", 0.4002, 0.679, 0.4297], ["O", 0.7626, 0.7765, 0.8585], ["O", 0.1348, 0.9207, 0.9258], ["O", 0.554, 0.2771, 0.6823], ["Si", 0.2591, 0.7696, 0.6245], ["O", 0.9955, 0.0629, 0.3496], ["Si", 0.5918, 0.591, 0.6071], ["O", 0.1074, 0.8623, 0.3306], ["O", 0.7344, 0.4333, 0.0282], ["O", 0.0401, 0.0294, 0.7227], ["O", 0.1216, 0.5501, 0.9974], ["O", 0.7252, 0.9805, 0.7555], ["Si", 0.5527, 0.8532, 0.2924], ["Si", 0.7593, 0.2093, 0.5313], ["Al", 0.8313, 0.8927, 0.8035], ["O", 0.3228, 0.4798, 0.9406], ["O", 0.4211, 0.1639, 0.2515], ["Si", 0.4662, 0.1723, 0.697], ["Si", 0.6601, 0.3626, 0.6837], ["O", 0.7629, 0.6359, 0.1455], ["Al", 0.2934, 0.142, 0.4759], ["Al", 0.8345, 0.9761, 0.058], ["Si", 0.9487, 0.1359, 0.2317], ["O", 0.6978, 0.4169, 0.805], ["O", 0.0759, 0.6467, 0.3834], ["O", 0.9613, 0.4992, 0.1406], ["O", 0.6956, 0.0188, 0.0824], ["Al", 0.4224, 0.4141, 0.0326], ["O", 0.741, 0.298, 0.4294], ["O", 0.1484, 0.8505, 0.6184], ["Si", 0.4174, 0.1556, 0.9535], ["Al", 0.0106, 0.3912, 0.2522], ["O", 0.5007, 0.9326, 0.187], ["O", 0.385, 0.1627, 0.589], ["O", 0.5403, 0.5968, 0.7387], ["Al", 0.2564, 0.9574, 0.9951], ["Al", 0.0318, 0.0113, 0.885], ["O", 0.5665, 0.9557, 0.3828], ["Al", 0.113, 0.1495, 0.6543], ["Si", 0.2295, 0.5119, 0.6784], ["O", 0.1885, 0.4568, 0.5572], ["Al", 0.4864, 0.2813, 0.1972], ["O", 0.5509, 0.8298, 0.7834], ["O", 0.0615, 0.2701, 0.5847], ["O", 0.1476, 0.4886, 0.2204], ["O", 0.2357, 0.2719, 0.4356], ["O", 0.0222, 0.2487, 0.2156], ["O", 0.5958, 0.8304, 0.019], ["O", 0.0537, 0.1467, 0.934], ["O", 0.5234, 0.4608, 0.9292], ["O", 0.2785, 0.123, 0.9633], ["Si", 0.4115, 0.8073, 0.834], ["Al", 0.6532, 0.6992, 0.7812], ["O", 0.314, 0.5852, 0.3818], ["O", 0.6782, 0.801, 0.2673], ["O", 0.5161, 0.0455, 0.7192], ["O", 0.4214, 0.2002, 0.8253], ["O", 0.6705, 0.6158, 0.9198], ["Si", 0.03, 0.9093, 0.6479], ["O", 0.4978, 0.0539, 0.9977], ["Al", 0.1384, 0.9827, 0.4098], ["Al", 0.1741, 0.5378, 0.3688], ["O", 0.6579, 0.1145, 0.5208], ["Al", 0.3561, 0.0355, 0.2363], ["O", 0.9355, 0.8411, 0.7136], ["Al", 0.4267, 0.5452, 0.8299], ["O", 0.4045, 0.6821, 0.8826], ["O", 0.6201, 0.9014, 0.5813], ["O", 0.3444, 0.823, 0.7152], ["O", 0.5024, 0.6262, 0.5086], ["Si", 0.0452, 0.747, 0.2971], ["O", 0.8916, 0.9685, 0.9181], ["O", 0.8769, 0.1371, 0.5247], ["Si", 0.7485, 0.2864, 0.2927], ["O", 0.325, 0.7699, 0.5037], ["O", 0.8323, 0.3933, 0.2536], ["O", 0.4395, 0.4203, 0.1753], ["O", 0.9393, 0.0433, 0.1346], ["Si", 0.9035, 0.0257, 0.4515], ["O", 0.9036, 0.7611, 0.2916], ["O", 0.1927, 0.2004, 0.7672], ["Al", 0.7146, 0.7425, 0.9982], ["O", 0.2725, 0.9742, 0.1376], ["O", 0.1723, 0.3287, 0.9584], ["Si", 0.6613, 0.4766, 0.9229], ["O", 0.7864, 0.9599, 0.4262], ["O", 0.9911, 0.9418, 0.5167], ["O", 0.6352, 0.4611, 0.5905], ["Si", 0.5743, 0.9586, 0.0643], ["O", 0.2805, 0.0307, 0.3686], ["O", 0.1494, 0.4773, 0.7875], ["Si", 0.1876, 0.459, 0.9178], ["O", 0.2127, 0.6466, 0.6585]]}, "structure_after_r2scan": {"lattice_angstrom": [[11.808, 0.012, -0.254], [0.012, 11.714, -0.026], [-0.254, -0.026, 11.772]], "sites_fractional": [["Si", 0.7947, 0.7535, 0.2127], ["Al", 0.8099, 0.489, 0.1364], ["O", 0.8216, 0.8228, 0.0948], ["Si", 0.6121, 0.9403, 0.7048], ["O", 0.0542, 0.4111, 0.4007], ["O", 0.6947, 0.6787, 0.6398], ["Si", 0.1211, 0.3474, 0.5081], ["Si", 0.6487, 0.9846, 0.4698], ["Si", 0.1766, 0.2036, 0.9018], ["O", 0.3508, 0.4803, 0.713], ["Si", 0.0829, 0.5638, 0.1338], ["O", 0.8158, 0.1691, 0.268], ["O", 0.3806, 0.9001, 0.9229], ["O", 0.7583, 0.2765, 0.6466], ["O", 0.4495, 0.2656, 0.0349], ["O", 0.0735, 0.6946, 0.1754], ["O", 0.6264, 0.2878, 0.233], ["O", 0.1545, 0.0776, 0.5418], ["O", 0.4609, 0.7546, 0.3244], ["Si", 0.3998, 0.6817, 0.4254], ["O", 0.7751, 0.7641, 0.8606], ["O", 0.1441, 0.921, 0.9226], ["O", 0.5459, 0.2823, 0.6773], ["Si", 0.2662, 0.7789, 0.6195], ["O", 0.9846, 0.0597, 0.3565], ["Si", 0.5932, 0.5911, 0.6045], ["O", 0.1027, 0.8632, 0.3357], ["O", 0.7328, 0.4266, 0.0269], ["O", 0.037, 0.0284, 0.725], ["O", 0.126, 0.5469, 0.0077], ["O", 0.7425, 0.9582, 0.7374], ["Si", 0.5512, 0.8467, 0.2806], ["Si", 0.7564, 0.2083, 0.5291], ["Al", 0.8457, 0.8756, 0.803], ["O", 0.3256, 0.4891, 0.9393], ["O", 0.4072, 0.1768, 0.2523], ["Si", 0.471, 0.1697, 0.6989], ["Si", 0.6565, 0.3613, 0.6801], ["O", 0.7645, 0.6344, 0.1395], ["Al", 0.2787, 0.1459, 0.4895], ["Al", 0.8406, 0.9713, 0.0553], ["Si", 0.9437, 0.1341, 0.2359], ["O", 0.6965, 0.4135, 0.8031], ["O", 0.0777, 0.6473, 0.3942], ["O", 0.9602, 0.4947, 0.138], ["O", 0.7039, 0.0161, 0.0744], ["Al", 0.4266, 0.4183, 0.0287], ["O", 0.7494, 0.3002, 0.4288], ["O", 0.1541, 0.859, 0.6099], ["Si", 0.4241, 0.1565, 0.9526], ["Al", 0.0056, 0.3893, 0.2564], ["O", 0.5131, 0.9158, 0.1668], ["O", 0.3851, 0.1461, 0.5935], ["O", 0.5414, 0.5938, 0.7335], ["Al", 0.267, 0.9577, 0.9935], ["Al", 0.0366, 0.0099, 0.8872], ["O", 0.561, 0.9552, 0.3672], ["Al", 0.1004, 0.1531, 0.6591], ["Si", 0.2257, 0.522, 0.6811], ["O", 0.1742, 0.4704, 0.5592], ["Al", 0.4823, 0.287, 0.1972], ["O", 0.5574, 0.8307, 0.7784], ["O", 0.0489, 0.2783, 0.595], ["O", 0.1422, 0.4831, 0.2331], ["O", 0.2268, 0.2806, 0.4584], ["O", 0.0202, 0.2451, 0.2246], ["O", 0.6076, 0.8282, 0.0006], ["O", 0.0608, 0.1467, 0.9355], ["O", 0.5233, 0.4579, 0.9233], ["O", 0.286, 0.1238, 0.9621], ["Si", 0.4201, 0.8127, 0.83], ["Al", 0.6555, 0.6973, 0.7821], ["O", 0.3112, 0.585, 0.385], ["O", 0.6776, 0.7901, 0.2685], ["O", 0.5417, 0.0536, 0.7273], ["O", 0.4245, 0.1985, 0.8238], ["O", 0.6704, 0.6117, 0.9179], ["Si", 0.0347, 0.9064, 0.6506], ["O", 0.5069, 0.0561, 0.9945], ["Al", 0.1237, 0.9848, 0.4173], ["Al", 0.1716, 0.5354, 0.3831], ["O", 0.652, 0.1178, 0.5087], ["Al", 0.3267, 0.0589, 0.2433], ["O", 0.9552, 0.8283, 0.721], ["Al", 0.4291, 0.5462, 0.8245], ["O", 0.4107, 0.6852, 0.8721], ["O", 0.6047, 0.9069, 0.5711], ["O", 0.3509, 0.8381, 0.7111], ["O", 0.5043, 0.6287, 0.5043], ["Si", 0.0439, 0.7443, 0.3046], ["O", 0.9, 0.9605, 0.9185], ["O", 0.872, 0.1326, 0.5306], ["Si", 0.748, 0.2875, 0.2921], ["O", 0.3288, 0.7745, 0.5003], ["O", 0.8317, 0.393, 0.2524], ["O", 0.4403, 0.4273, 0.1717], ["O", 0.942, 0.0419, 0.1374], ["Si", 0.8945, 0.0213, 0.4556], ["O", 0.9028, 0.7553, 0.2983], ["O", 0.1909, 0.201, 0.7677], ["Al", 0.7236, 0.7355, 0.9982], ["O", 0.2778, 0.9756, 0.1375], ["O", 0.1807, 0.3319, 0.9548], ["Si", 0.6606, 0.4727, 0.9196], ["O", 0.7772, 0.9573, 0.4257], ["O", 0.9829, 0.9367, 0.5213], ["O", 0.6364, 0.4608, 0.5864], ["Si", 0.5831, 0.9532, 0.0548], ["O", 0.2574, 0.0464, 0.3716], ["O", 0.1482, 0.4918, 0.79], ["Si", 0.1908, 0.465, 0.9197], ["O", 0.2217, 0.6577, 0.6608]]}, "run_times": ["r²SCAN and HSE06 on the channel's crystal in our DFT code (8 atoms): 26 s on 16 vCPUs (Intel Xeon).", "melt, quench and vibrations of the glass with PET-MAD, 6 runs (112 atoms): 2,626 to 3,510 s each on 4 vCPUs (AMD EPYC).", "r²SCAN relaxation of the glass in our DFT code, 6 runs (112 atoms): 91 to 248 s each on 16 vCPUs (AMD EPYC, Intel Xeon).", "levels of the glass in our DFT code, once with HSE06 and twice with dielectric-dependent PBE0, 6 runs (112 atoms): 170 to 353 s each on 16 vCPUs (AMD EPYC, Intel Xeon).", "melt and quench of the insulator on the channel with PET-MAD, 10 runs (230 atoms): 615 to 1,638 s each on 16 vCPUs (AMD EPYC, Intel Xeon).", "r²SCAN relaxation of the stack in our DFT code, 10 runs (230 atoms): 95 to 227 s each on 16 vCPUs (AMD EPYC, Intel Xeon)."]}